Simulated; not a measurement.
{"formula": "Ba5SrMg6", "space_group": "Immm", "property": "optical response and colour of a metal", "method": {"name": "r²SCAN", "program": "dft", "known_error": "In our tests on 21 metals, its reflectance near 633 nm missed the measured one by 4 percentage points in the median, but by 19 to 28 in copper, TiN and AuAl₂, and in an earlier test by 38 in VN."}, "notes": ["The spectrum is that of independent particles, without local fields or spin–orbit coupling. The free electrons' damping isn't calculated, but taken as 0.1 eV. The transitions between bands are smeared by 0.1 eV, and their lifetimes, which would smooth peaks and dips, are left out.", "A reflectance is a flat surface's at normal incidence, and the colour is that of its mirror reflection in daylight. They and ε are means over polarisations. The film is free-standing and has that mean ε, and the sunlight is AM1.5G. The sphere is far smaller than the wavelength, and a value for a range is a mean over photon energy. The dip is the lowest clear local minimum from 390 to 750 nm, and its place is only rough.", "The lowest plasmon is taken as the first energy at which ε₁ rises through zero with an ε₂ under 2, or under 5 if that zero is sharp. The strongest peak of energy loss can lie far higher."], "values": {"unscreened_plasma_energy_of_free_electrons_eV": 3.17, "least_unscreened_plasma_energy_over_polarisations_eV": 3.1, "polarisation_of_plasmon_and_onset": "none, as they are those of the mean ε", "lowest_plasmon_eV": 7.45, "interband_onset_eV": null, "reflectance_percent": {"450 nm": 52, "550 nm": 56, "633 nm": 50, "650 nm": 49}, "permittivity_at_633_nm": {"ε1": -1.9, "ε2": 13}, "dip_in_reflectance": {"wavelength_nm": 720, "reflectance_percent": 47}, "interband_ε2": {"0.5 eV": 53, "0.75 eV": 36, "1 eV": 16, "1.25 eV": 9.5, "1.5 eV": 9.6, "2 eV": 13, "3 eV": 6.9, "5 eV": 2.1}, "plasmonic_quality_−ε1/ε2_at_633_nm": 0.15, "colour_CIELAB": {"L*": 79, "a*": -5, "b*": 2, "C*": 5}, "sunlight_absorbed_by_an_opaque_piece_percent": 41, "daylight_through_a_10_nm_film_percent": 35, "width_of_hyperbolic_range_eV": 0.0, "absorption_of_a_small_sphere_in_water_um2_per_um3": {"400 to 700 nm": 29, "700 to 1350 nm": 11}, "mean_interband_ε2_from_800_to_2500_nm": 22}, "structure": {"cell": {"a": 6.157, "b": 8.662, "c": 18.491}, "sites": [["Ba", "2a", 0, 0, 0], ["Ba", "4i", 0, 0, 0.3296], ["Ba", "4j", 0.5, 0, 0.1648], ["Sr", "2d", 0.5, 0, 0.5], ["Mg", "4h", 0, 0.2337, 0.5], ["Mg", "8l", 0, 0.258, 0.1633]], "relaxed_in": "r²SCAN", "starting_structure": "a calculated one from the Alexandria database"}, "ground_state": {"method": "r²SCAN", "program": "dft", "energy_above_hull_meV_per_atom": 31, "magnetic_order": "none"}, "notes_on_the_results": {"notes": ["The free electrons' plasma energy is 3.17 eV (3.2 along a, 3.1 along b and 3.2 along c). With the transitions between bands, the lowest plasmon lies at 7.45 eV, where the mean ε₁ rises through zero and ε₂, with the free electrons' part, is 0.47. By axis, the lowest plasmons are: 7.43 eV along a, 7.47 eV along b and 7.46 eV along c.", "Up to 8 eV, the mean ε₂ of the transitions between bands has a local peak of 13 at 2.0 eV. It is already over 1 at 0.3 eV, the lowest energy that is looked at, so no onset is given. A clear window, in which it stays under 1 just above the plasmon, is looked for only where the plasmon lies under 5 eV.", "The absorption of a small sphere of it in water has no strong, clear peak between 0.5 and 5 eV, but rises to 167 μm² per μm³ by 5 eV. The sphere's plasmon needs ε₁ near −3.5 and a small ε₂.", "From 7.85 eV to 7.97 eV, ε₁ is negative for one polarisation and positive for another, and that is the widest of several such stretches. But to count as hyperbolic it has to be larger in size than ε₂ in both, and no such range is 0.05 eV wide. Within that stretch it comes nearest at 7.92 eV, where ε is −0.02 + 0.68i along a, 0.02 + 0.63i along b and −0.01 + 0.70i along c."]}, "run_times": {"this_property": ["r²SCAN single point with independent-particle optics (12 atoms, 135 k-points, 220 bands, k·p interpolation between the k-points): 4.0 min on 4 vCPUs (AMD EPYC)."]}}